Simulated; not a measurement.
{"material": "amorphous Ta₅₄Hf₂₅Ti₆Te₁₅ oxide", "family": "optical oxide films and glasses", "design": {"base": "Ta", "second": "Ti", "second_percent": 6, "third": "Hf", "third_percent": 25, "fourth": "Te", "fourth_percent": 15}, "nominal_atomic_percent": {"Hf": 7.65, "O": 69.42, "Ta": 16.51, "Te": 4.59, "Ti": 1.83}, "method": "The learned potential PET-MAD-S 1.6 cooled 6 melts of about 99 atoms (starting temperature 3900 to 4500 K) at 85 to 99 K/ps, with its pressure corrected to DFT's, to 45% of their starting temperature, and then to 300 K in a few ps. r²SCAN+rVV10 then relaxed each glass's atoms and volume at 0 K. Springs kept the hot anions from pairing. So fast a quench leaves more disorder than a real glass has, and the composition may really crystallise or unmix. VASP then calculated the cells in r²SCAN+rVV10 at one k-point, without spin. A cell counts as relaxed if no force is over 0.15 eV/Å. A learned potential proposes how the ions follow a strain or a field, and directions in which it slides are pinned. That can leave one cell's modulus a fifth too high. The moduli are Voigt's averages, an upper bound. Neighbours are counted within 1.32 times the cation's usual distance to its three nearest anions, and their means are over the cations. The mean bond length averages each kind of bond's median. The formation energy is from the elements' crystals and molecules, whose runs had their own cutoff and k-meshes, with no correction. The electrons' responses are plain r²SCAN's. The spectrum is of independent electrons on a finer mesh, with the empty bands raised by HSE06's shift. Tauc's line is fitted where α is 30,000 to 200,000 per cm, and no gap is given where it ends well below the cells' lowest transitions. The index is at 633 nm, from ε∞ in a finite field, with that spectrum's dispersion.", "check_against_measurements": {"summary": "Against measurements on dense films and bulk glasses of oxides and oxynitrides, this method's mean error, and its root-mean-square error in a change, were: density 1% low and 5% (45 cases); Young's modulus 18% low and 21% (29 cases); index 1% high and 3% (34 cases); dielectric constant κ 3% low and 37% (76 cases); Tauc gap 13% low and 23% (31 cases, and 1 with no value). Over amorphous materials of all sorts, they were 1% high and 2% for 50 bond lengths, and 1% high and 13% for 53 coordination numbers. No formation energy or thermal conductivity was compared.", "properties": {"density": {"bar": "met", "least_change_taken_as_resolved": "12%"}, "Young's modulus": {"bar": "missed, with an error in a change of 21% (23% among films), against a bar of 11% and 64% for predicting no change", "least_change_taken_as_resolved": "26%"}, "refractive index": {"bar": "missed, with an error in a change of 4.1% among films, against a bar of 3.5% and 19% for predicting no change", "least_change_taken_as_resolved": "7%"}, "dielectric constant κ": {"bar": "missed, with an error in a change of 37% (45% among films), against a bar of 15% and 90% for predicting no change", "least_change_taken_as_resolved": "57%"}, "Tauc gap": {"bar": "missed, with an error in a change of 23%, against a bar of 9% and 39% for predicting no change", "least_change_taken_as_resolved": "26%"}, "mean bond length": {"bar": "missed, with an error in a change of 2.7% among films, against a bar of 2% and 22% for predicting no change", "least_change_taken_as_resolved": "4%"}, "mean coordination number": {"bar": "missed, with an error in a change of 13% (15% among films), against a bar of 10% and 69% for predicting no change", "least_change_taken_as_resolved": "17%"}}}, "density_g_per_cm3": {"mean": 7.346, "standard_error": 0.127, "cells": 6}, "youngs_modulus_gpa": {"mean": 89.802, "standard_error": 4.31, "cells": 5}, "refractive_index": {"mean": 2.096, "standard_error": 0.026, "cells": 4}, "static_dielectric_constant": {"mean": 18.753, "standard_error": 1.302, "cells": 4}, "tauc_gap_ev": {"mean": 4.256, "standard_error": 0.071, "cells": 4}, "mean_coordination": {"mean": 5.569, "standard_error": 0.019, "cells": 6}, "mean_bond_length_angstrom": {"mean": 2.001, "standard_error": 0.002, "cells": 6}, "formation_energy_ev_per_atom": {"mean": -2.929, "standard_error": 0.013, "cells": 6}, "reuss_lower_bound_on_youngs_modulus_gpa": 76.879, "neighbours": {"Hf": {"O": {"number": 6.267, "median_distance_angstrom": 2.106}}, "O": {"Hf": {"number": 0.686, "median_distance_angstrom": 2.106}, "Ta": {"number": 1.363, "median_distance_angstrom": 1.967}, "Te": {"number": 0.255, "median_distance_angstrom": 1.931}, "Ti": {"number": 0.148, "median_distance_angstrom": 1.938}}, "Ta": {"O": {"number": 5.714, "median_distance_angstrom": 1.967}}, "Te": {"O": {"number": 3.889, "median_distance_angstrom": 1.931}}, "Ti": {"O": {"number": 5.545, "median_distance_angstrom": 1.938}}}, "spectrum": {"note": "Near and below the gap it includes the defect states that so fast a quench leaves.", "photon_energy_ev": [3.3, 3.8, 4.3, 4.8, 5.3, 5.8, 6.3, 6.8, 7.3], "epsilon_2": [0.0, 0.0, 0.141, 0.379, 1.144, 2.625, 4.103, 5.051, 5.43]}, "notes_on_the_results": {"remarks": ["Cell 2 gave no elastic constants. They came out unstable, which this method's noise can cause.", "HSE06's highest filled and lowest empty levels at Γ, which may be a defect's, lie 4.31, 4.15, 4.37, 4.28 eV apart in the cells. It puts the six levels on each side of the gap 1.11 eV further apart, on average, than r²SCAN does.", "Tauc's line is fitted to the cells' mean r²SCAN spectrum of independent electrons, raised by that much, where α is 30,000 to 200,000 cm⁻¹. α first reaches 10,000 cm⁻¹ at 4.30 eV and 100,000 cm⁻¹ at 5.25 eV.", "The cells' own indices are 2.130, 2.068, 2.149, 2.037, and those cells' mean density is 7.297 g/cm³."]}, "run_times": ["melt and quench on the learned potential PET-MAD-S 1.6 (with VASP's single points, to correct its pressure), 6 runs (98 to 102 atoms): 6,262 to 8,311 s each on 4 vCPUs (AMD EPYC, Intel Xeon).", "r²SCAN+rVV10 relaxation in VASP, 6 runs (98 to 102 atoms): 548 to 2,011 s each on 16 vCPUs (AMD EPYC, Intel Xeon).", "r²SCAN response to a field in VASP, 4 runs (98 atoms): 985 to 2,641 s each on 16 vCPUs (AMD EPYC, Intel Xeon).", "r²SCAN+rVV10 force constants in VASP, 4 runs (98 atoms): 777 to 1,087 s each on 16 vCPUs (AMD EPYC).", "r²SCAN+rVV10 elastic constants in VASP, 5 runs (98 to 102 atoms): 1,099 to 1,535 s each on 16 vCPUs (AMD EPYC, Intel Xeon).", "HSE06 levels in VASP, 4 runs (98 atoms): 228 to 293 s each on 16 vCPUs (AMD EPYC).", "r²SCAN optical spectrum in VASP, 4 runs (98 atoms): 692 to 1,134 s each on 16 vCPUs (AMD EPYC, Intel Xeon).", "r²SCAN response to a field in VASP (again, by damped steps, as the Born charges had missed their sum rule) (98 atoms): 4,513 s on 16 vCPUs (AMD EPYC).", "r²SCAN+rVV10 elastic constants in VASP, with no result: 1,479 s on 16 vCPUs (AMD EPYC)."]}